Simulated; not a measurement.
{"property": "XPS core-level shifts at a defect", "host": "β-Ga₂O₃", "formula": "Ga2O3", "space_group": "C2/m", "defect": "In on a site of Ga next to an interstitial Li", "symbol": "In_Ga–Li_i(+1)", "charge": 1, "series": ["Core-level shifts of Li in β-Ga₂O₃", "Core-level shifts of In in β-Ga₂O₃", "Core-level shifts of the host's atoms around a guest on a site of Ga next to an interstitial Li in β-Ga₂O₃"], "method": "Every value is calculated by DFT, and not measured, in the plane-wave PAW program VASP 6.6.1. The cell has 170 sites, on a lattice from r²SCAN in our DFT code, with one mean-value k-point, a cutoff of 410 eV, a finer grid for the density than usual and the PAW files Ga_d_GW, In_d, Li_GW and O. The start is the lowest state of this charge in an earlier search of many sites, shapes and spins, in r²SCAN and HSE06. Its relaxation is in the meta-GGA r²SCAN, as a closed shell. That state's bonds, charges and core levels are used to choose at most three atoms, within 5.5 Å of the defect. On that structure, r²SCAN, the screened hybrid HSE06 and the GGA PBEsol give each one's binding energy as the difference of two total energies (ΔSCF), without and with a whole core hole. Its electron leaves the cell, the valence electrons relax, and the atoms and the other core electrons are held. The hole has no spin, and there is no spin–orbit coupling. Such an energy holds a constant of the PAW file, so only its shift is given, from a reference in the same supercell. Our own code aligns each cell with the perfect one by its far atoms' core levels, and takes out the potential of a charged defect's images, as Kumagai and Oba's point charges (Phys. Rev. B 89, 195205) in the crystal's calculated static permittivity. Bader charges are from critic2, with the smooth valence density summed in the whole density's basins, so they can differ from all-electron ones. The warm-ups start from neutral atoms' density, which in a charged cell draws a harmless warning from VASP's mixer (BRMIX).", "definitions": "A positive shift is to a higher binding energy. It's that between two peaks of one sample, with one Fermi level, in the limit of few defects. A defect that moves the Fermi level also moves all the peaks together, which isn't counted. A charged defect's own potential is counted, with no screening by free carriers or by a nearby defect of the other sign. The initial-state part is from the Kohn–Sham core level in the ground state, and the screening part is the rest, which is negative where the electrons screen the hole better than at the reference. The final state is the one that an SCF with a closed shell reached, and there are no satellites, widths or intensities. Few atoms lie beside a dilute defect, so a shift doesn't show that its peak could be seen. A small v is a vacancy.", "lab_check": "This method missed its lab check, whose mark was a mean miss of 25%. On 36 shifts of a host's atom with one or two known bonds changed, r²SCAN's mean miss was 0.63 eV, or 56% of the measured shifts' mean size (59% in HSE06 and 52% in PBEsol). Of the 34 that were measured at 0.3 eV or more, it gave 33 the right sign and 1 almost no shift, but it gave the smaller shift of Si–H in silicon the wrong sign. All are lines of O, C, Si, Ge or As, so no metal's line was checked, and none was measured at a lone defect in a bulk crystal. They are of the same bond at a surface, at an interface or in a film, where its strain, screening and charge differ. Our shift was too large in 13 of the 14 where our defect was charged (mostly O–H), and too small in 15 of the 22 where it was neutral. On 6 shifts between two forms of a guest, mostly in heavily doped or implanted samples, r²SCAN's mean miss was 2.55 eV (89%), with every sign right. Most of that miss is from two shifts in SiO₂ between forms of opposite charge, which it made about 2.5 times too large.", "known_error": "In our tests in r²SCAN, a cell about twice as large moved 35 shifts at 16 charged defects by a mean 0.02 eV (1.5% of their mean size) and at most 0.08, and 12 shifts at 6 neutral ones by a mean 0.04 eV (6%) and at most 0.15, at a deep defect in silicon. A cutoff of 600 eV with harder PAW files for the light elements moved 20 shifts by a mean 0.01 eV (0.7%). Like atoms' core levels in the perfect cells differ by up to 0.04 eV, and mostly by under 0.01, so a shift of under 0.1 eV means little. Searching 61 defects again, with three times the random moves, found a lower state at 7 of their 183 stable charges (4%).", "lines": [{"line": "Li 1s", "atom": "Li1", "which": "the defect's own Li", "neighbours_in_r²SCAN": "4 O at 1.74 to 2.28 Å and 3 Ga at 2.33 to 2.56 Å", "Bader_charge_in_r²SCAN_e": 0.82, "against": "the line of Li_Ga(-2) in the same crystal", "shift_eV": {"r²SCAN": 2.04, "HSE06": 2.04, "PBEsol": 1.94}, "agreement_between_methods": "The three methods agree on the sign. They span 0.10 eV, or 5% of their mean size.", "parts_in_r²SCAN_eV": {"initial_state": 2.51, "screening": -0.47}, "alignment_and_images_included_in_r²SCAN_eV": 1.06, "reference_sites_in_r²SCAN": [{"neighbours": "6 O at 1.98 to 2.26 Å", "Bader_charge_e": 0.87}]}, {"line": "In 3d", "atom": "In2", "which": "the defect's own In", "neighbours_in_r²SCAN": "6 O at 2.07 to 2.21 Å", "Bader_charge_in_r²SCAN_e": 1.98, "against": "the line of In_Ga(0) in the same crystal", "shift_eV": {"r²SCAN": 0.43, "HSE06": 0.44, "PBEsol": 0.42}, "agreement_between_methods": "The three methods agree on the sign. They span 0.02 eV, or 5% of their mean size.", "parts_in_r²SCAN_eV": {"initial_state": 0.42, "screening": 0.01}, "alignment_and_images_included_in_r²SCAN_eV": 0.3, "reference_sites_in_r²SCAN": [{"neighbours": "6 O at 2.07 to 2.20 Å", "Bader_charge_e": 1.97}]}, {"line": "O 1s", "atom": "O4", "which": "the O whose bonds the defect changes most, or one of several such, which is on or near a site of its own, 1.8 Å from the nearest part of the defect", "neighbours_in_r²SCAN": "1 Li at 1.81 Å, 2 Ga at 1.86 to 2.02 Å and 1 In at 2.12 Å", "Bader_charge_in_r²SCAN_e": -1.33, "against": "the line of O on the same kind of site in the perfect crystal", "shift_eV": {"r²SCAN": 0.51, "HSE06": 0.53, "PBEsol": 0.47}, "shift_from_the_mean_line_of_all_its_sites_eV": {"r²SCAN": 0.29, "HSE06": 0.29, "PBEsol": 0.25}, "agreement_between_methods": "The three methods agree on the sign. They span 0.06 eV, or 12% of their mean size.", "parts_in_r²SCAN_eV": {"initial_state": 0.5, "screening": 0.01}, "alignment_and_images_included_in_r²SCAN_eV": 0.38, "reference_sites_in_r²SCAN": [{"share": 0.33, "neighbours": "4 Ga at 1.87 to 2.08 Å", "Bader_charge_e": -1.31, "shift_from_the_mean_eV": 0.1}, {"share": 0.33, "neighbours": "3 Ga at 1.84 to 1.94 Å", "Bader_charge_e": -1.3, "shift_from_the_mean_eV": 0.12}, {"is_this_atom's": true, "share": 0.33, "neighbours": "3 Ga at 1.84 to 1.94 Å", "Bader_charge_e": -1.3, "shift_from_the_mean_eV": -0.22}]}], "structure_in_r²SCAN": {"shape": "One Li lies between the sites, with 4 O at 1.74 to 2.28 Å and 3 Ga at 2.33 to 2.56 Å. One In lies on a 6-fold site of Ga, with 6 O at 2.07 to 2.21 Å. Those two atoms are 3.77 Å apart. The site of Ga that holds In is of kind 2 of 2, which has 6 O at 1.94 to 2.07 Å in the perfect crystal.", "largest_force_eV_per_Å": 0.03, "triplet_above_the_closed_shell_at_this_structure_and_k_point_eV": 3.61, "nearest_and_most_shifted_atoms": {"columns": "atom, x, y and z (Å from the defect's middle), Bader charge (e), and initial-state shift (eV; Ga 2p, In 3d, Li 1s and O 1s) from its own site in the perfect crystal, or for one of the defect's own atoms from its reference", "rows": ["Li1 -0.682 -1.575 0.781 +0.82 +2.51", "In2 0.682 1.575 -0.781 +1.98 +0.42", "O3 -2.272 -1.466 1.487 -1.34 +0.56", "O4 0.360 -0.138 0.430 -1.33 +0.50", "O5 0.405 -2.974 0.366 -1.33 +0.55", "O6 2.727 1.568 -0.445 -1.30 +0.16", "O7 0.254 3.243 0.403 -1.29 +0.22", "O8 -1.320 1.550 -1.561 -1.30 +0.32", "O9 0.815 3.185 -2.273 -1.30 +0.25", "O10 0.836 -0.046 -2.280 -1.30 +0.54", "O11 -1.240 -1.490 -1.424 -1.33 +0.37", "Ga12 0.856 -1.508 -0.967 +1.97 +0.68", "Ga13 -2.786 -1.469 -0.334 +1.88 +0.61", "Ga14 0.902 -3.033 2.169 +1.89 +0.52", "Ga15 0.886 0.062 2.202 +1.90 +0.50", "O16 -0.551 -2.945 3.349 -1.31 +0.36", "O17 1.803 1.623 2.360 -1.29 +0.51", "O18 0.857 -2.996 -2.232 -1.30 +0.53"]}, "references": {"In_Ga(0)": "One In lies on a 6-fold site of Ga, with 6 O at 2.07 to 2.20 Å. The site of Ga that holds In is of kind 2 of 2, which has 6 O at 1.94 to 2.07 Å in the perfect crystal.", "Li_Ga(-2)": "One Li lies on a 6-fold site of Ga, with 6 O at 1.98 to 2.26 Å. The site of Ga that holds Li is of kind 2 of 2, which has 6 O at 1.94 to 2.07 Å in the perfect crystal."}, "primitive_cell_Å": ["0.0000 3.0398 0.0000", "-1.3888 0.0000 5.6410", "6.1283 -1.5199 0.0022"], "supercell_matrix": [[-2, -2, -1], [-4, 1, 0], [1, -1, -2]], "nearest_image_Å": 12.6}, "run_times": ["r²SCAN relaxation in VASP, with core levels and a triplet's single point, 3 runs (170 to 171 atoms): 1,558 to 1,922 s each on 16 vCPUs (AMD EPYC, Intel Xeon).", "r²SCAN relaxation of the perfect cell in VASP, with core levels (170 atoms): 1,010 s on 16 vCPUs (AMD EPYC).", "r²SCAN single point in VASP, and its Bader charges in critic2, 4 runs (170 to 171 atoms): 614 to 680 s each on 16 vCPUs (AMD EPYC).", "r²SCAN single points without a core hole and with each, in VASP, from a semilocal warm-up, 4 runs (170 to 171 atoms): 1,236 to 2,080 s each on 16 vCPUs (AMD EPYC, Intel Xeon).", "HSE06 single point without a core hole, in VASP, from a semilocal warm-up, 4 runs (170 to 171 atoms): 2,408 to 3,328 s each on 16 vCPUs (AMD EPYC, Intel Xeon).", "HSE06 single point with a core hole, in VASP, from a semilocal warm-up, 8 runs (170 to 171 atoms): 2,178 to 3,499 s each on 16 vCPUs (AMD EPYC, Intel Xeon).", "PBEsol single points without a core hole and with each, in VASP, from a semilocal warm-up, 4 runs (170 to 171 atoms): 421 to 1,591 s each on 16 vCPUs (AMD EPYC).", "PBEsol single point without a core hole, in VASP, from a semilocal warm-up (170 atoms): 371 s on 16 vCPUs (AMD EPYC)."]}